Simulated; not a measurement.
{"formula": "ScHf2Co2", "space_group": "P4/mbm", "property": "electric field gradients and quadrupole couplings", "method": {"name": "r²SCAN", "program": "dft", "known_error": "In our tests on 74 crystals, none a known magnet or with a U, 83 quadrupole couplings lay typically 10% from the measured ones, but small ones can be far off, and in four salts with nearly degenerate d orbitals Fe's Mössbauer splittings were mostly 1.6 to 3 times too large."}, "notes": ["The gradients are for atoms at rest. Vzz is the tensor's principal value of largest size. A coupling is the size of eQVzz/h, for the isotope's tabulated quadrupole moment Q (Stone, IAEA, INDC(NDS)-0833, 2021).", "Spin–orbit coupling is left out, which can move the gradients at and beside Hf. In our tests it moved some heavy elements' by next to nothing, and Bi's in Bi₂Se₃ by over half.", "The gradients are those of the magnetic state, whose order, uneven filling of the orbitals or slight distortion can give a site a gradient or an asymmetry that the structure's symmetry forbids. Where it makes a site's atoms differ, the largest is given. An NQR line leaves out the hyperfine field of that order, which would split it.", "The remaining notes are on the crystal's structure and ground state.", "r²SCAN puts the magnetic metals Cr, Fe and Co too low in energy beside many of their compounds, so one that has been made can seem unstable, most of all where that element is among its competing phases.", "r²SCAN can give a metal moments that are too large, or that the real one lacks, and can choose the wrong order."], "caution": "Some of these results are doubtful; see the notes after them.", "structure": {"cell": {"a": 7.336, "c": 3.205}, "sites": [["Sc", "2a", 0, 0, 0], ["Hf", "4h", 0.158, 0.658, 0.5], ["Co", "4g", 0.3656, 0.8656, 0]], "relaxed_in": "r²SCAN", "starting_structure": "a calculated one from the Alexandria database"}, "values": {"sites": {"Sc": {"Vzz_1e21_V_per_m2": 5.81, "asymmetry": 0.0, "Vzz_axis": "along c", "isotope": "45Sc", "quadrupole_coupling_size_MHz": 30.9, "highest_NQR_line_MHz": 6.62}, "Hf": {"Vzz_1e21_V_per_m2": 15.8, "asymmetry": 0.51, "isotope": "177Hf", "quadrupole_coupling_size_MHz": 1291, "highest_NQR_line_MHz": 269}, "Co": {"Vzz_1e21_V_per_m2": 5.05, "asymmetry": 0.11, "isotope": "59Co", "quadrupole_coupling_size_MHz": 51.3, "highest_NQR_line_MHz": 11.0}}}, "ground_state": {"method": "r²SCAN", "program": "dft", "energy_above_hull_meV_per_atom": 161, "magnetic_order": "antiferromagnetic"}, "notes_on_the_results": {"notes": ["At Hf and Co, a coarser mesh of k-points may change the gradient by up to a quarter, or by 0.04 × 10²¹ V/m² where it is small."]}, "run_times": {"this_property": ["r²SCAN single point with electric field gradients, 2 runs (10 atoms, spin-polarised): 93 s (2,176 k-points) and 3.4 min (1,078 k-points) on 16 vCPUs."]}}